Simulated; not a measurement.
{"formula": "Sc2AlSi2", "space_group": "P4/mbm", "property": "relaxed structure and formation energy", "method": {"name": "r²SCAN", "program": "dft", "known_error": "On alloys and other crystals with few anions or none in our tests, it missed measured formation enthalpies by 0.05 eV per atom and volumes by 1.5% on average."}, "notes": ["A learned potential took the relaxation's first steps, and DFT finished it. No distortion of lower symmetry was looked for, except any that an order of spins or orbitals brings, so the crystal may be unstable against one.", "The hull is built from a list of measured and predicted phases of these elements, in the same method. Most of those were relaxed by a learned potential and then loosely by DFT, which in a few left the potential's cell as it was.", "In our tests the cohesive energies of 22 transition metals missed by 0.4 eV per atom on average, and a compound carries its elements' errors in proportion.", "The states at the Fermi level are averaged over about 0.1 eV.", "The formation energy is relative to hcp Sc (ferromagnetic in r²SCAN, unlike the real metal; the moments lower it by about 40 meV per atom), fcc Al and diamond Si."], "structure": {"cell": {"a": 6.584, "c": 3.998}, "sites": [["Sc", "4g", 0.1759, 0.6759, 0], ["Al", "2b", 0, 0, 0.5], ["Si", "4h", 0.374, 0.874, 0.5]], "relaxed_in": "r²SCAN", "before_relaxation": {"source": "a calculated one from the Materials Project", "space_group": "P4/mbm", "cell": {"a": 6.578, "c": 4.015}, "sites": [["Sc", "4g", 0.176, 0.676, 0], ["Al", "2b", 0, 0, 0.5], ["Si", "4h", 0.3739, 0.8739, 0.5]]}}, "values": {"formation_energy_eV_per_atom": -0.739, "energy_above_hull_meV_per_atom": 0, "cohesive_energy_eV_per_atom": 4.94, "band_gap_eV": 0.0, "states_at_fermi_level_per_eV_per_atom": 0.31, "unenhanced_sommerfeld_coefficient_mJ_per_K2_per_mol_of_atoms": 0.72, "density_g_per_cm3": 3.32, "volume_Å3_per_atom": 17.33, "magnetic_order": "none", "dimensions_of_bonding": 3, "is_polar": false, "nearest_neighbours_Å": {"Si–Si": 2.35, "Al–Si": 2.6, "Sc–Si": 2.72}, "neighbours": {"Sc": "6 Si (2 at 2.72 and 4 at 2.84 Å), 4 Al at 3.14 Å and 5 Sc (1 at 3.27 and 4 at 3.43 Å)", "Al": "4 Si at 2.60 Å and 8 Sc at 3.14 Å [cuboctahedron]", "Si": "1 Si at 2.35 Å, 2 Al at 2.60 Å and 6 Sc (2 at 2.72 and 4 at 2.84 Å)"}, "shortest_distances_of_other_pairs_Å": {"Al–Al": 4.0}, "lowest_mixture_of_other_formulas": [{"formula": "ScSi", "space_group": "Cmcm", "share_of_atoms": 0.533, "formation_energy_eV_per_atom": -0.87, "structure_is_from": "the Materials Project"}, {"formula": "Sc2Al3Si2", "space_group": "C2/m", "share_of_atoms": 0.467, "formation_energy_eV_per_atom": -0.537, "structure_is_by_analogy": true}], "energy_above_that_mixture_meV_per_atom": -25}, "notes_on_the_results": {"notes": ["Another structure of this formula, one built by analogy with a form of Lu₂AlSi₂, in space group Immm, lies 11 meV per atom above the crystal.", "The relaxed crystal is itself among the listed phases, one from the Materials Project, and the Materials Project or the COD lists a sample in its space group.", "No lower state came from starting with parallel spins."]}, "run_times": {"relaxation_and_ground_state": ["r²SCAN single point, 5 runs (10 atoms): from 3 s (180 k-points, light settings) to 12 s (180 k-points, spin-polarised, light settings) on 4 vCPUs (AMD EPYC), summing to 33 s.", "r²SCAN relaxation (10 atoms, 216 k-points, 5 steps): 14 s on 4 vCPUs (AMD EPYC).", "r²SCAN single point with band energies (10 atoms, 250 k-points, bands at 139 k-points): 4 s on 16 vCPUs (AMD EPYC).", "Together these used 4.2 vCPU-minutes."]}}